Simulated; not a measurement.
{"fragment": "SiH4", "formula": "SiH4", "covered_by": "F*, 16 in the cell, or 14.6 a nm²", "face": "Ir(211)", "about": "Part of a network of reactions for the thermal atomic layer deposition of Ir on itself. The slab was cut from the crystal at rev-vdW-DF2's lattice (a = 3.859 Å), and is 8.5 Å thick, with its lowest 50% of atoms held. It has (111) terraces three atoms wide, between (100) steps. In rev-vdW-DF2's tests of this slab with Cl, CO and an adatom, a finer k-mesh than the energies' moved an energy of adsorption by up to 0.008 eV (0.4%), a wider cell (where the site was the same) by 0.009 eV (0.5%), and more held layers by 0.02 eV (1.2%), where the percentages are of those energies' mean size.", "method": "Plane-wave PAW DFT in our DFT code. rev-vdW-DF2 made the structures and vibrations, from starts that learned potentials proposed, and r²SCAN+rVV10, optB88-vdW and RPBE are single points on those structures. optB88-vdW is close kin to rev-vdW-DF2, so their agreement shows little. RPBE has no dispersion, so it binds large fragments too weakly, to the slab and to each other. A star marks what is adsorbed. Energies are electronic, with no zero-point energy unless they say so. PET-MAD ran with D3 dispersion. The slab is Ir72, with its lowest 36 atoms held, in a cell of 1.09 nm² by 27.5 Å, with a dipole correction. Its k-mesh is 2×2 shifted for structures and 3×3 shifted for energies, which are extrapolated from a Gaussian smearing of 0.2 eV. Each energy had a search for lower electronic states. rev-vdW-DF2's also tested for a magnet, and the other methods have spin only where it found one. In a bond or a structure the slab's atoms are marked (s) and the layer's (l), and z is from the slab's highest atom under the layer alone. Atoms count as bonded within 1.22 times the sum of their covalent radii plus 0.1 Å, and hollows of different stacking aren't told apart. Wavenumbers are with the slab held still, so by the reduced mass the stretch of a bond to one of its atoms is too low, by up to about half where that atom is much the lighter. The layer is held still too, so the stretch of a heavy atom's bond to one of its light atoms can be several times too low. The layer's copies are spectators, and whatever the equation names is added to them. Every structure has that same count, which stay whole on the slab but are arranged anew, and its energy is taken against the layer alone, as its own search arranged it, which needn't be the lowest way. What is added can squeeze the spectators into the rest of a small cell, which can cost more than on a wide face at this coverage. Only a metal atom that is added, bare or in a complex, may bond to spectators, and not if one of its ligands is their like. Any other bond to one counts as another species, and so as another step. Whether such a layer would form, or last at a process's temperature, isn't tested here.", "the_layer_alone_in_rev-vdW-DF2": {"copies_by_their_bonds": {"F to 2 Ir": 10, "F to 1 Ir": 6}}, "known_errors": ["Against 9 binding energies of H, O and small molecules on Ru, Rh and Ir, derived from measurements, the mean absolute error was 0.33 eV (29% of the mean size) in rev-vdW-DF2, 0.49 (43%) in r²SCAN+rVV10, 0.33 (29%) in optB88-vdW and 0.29 (25%) in RPBE. In rev-vdW-DF2, all of them were too strong. RPBE's error is mostly that of NH₃ and two alkanes, which it binds too weakly or not at all. In rev-vdW-DF2, 7 differences between them of over 0.2 eV (0.61 on average) were 25% off, and 100% had the right sign. So rev-vdW-DF2 missed our pass mark (0.2 eV and 25%, with differences under 50% off and 85% right in sign). Trends between faces are barely tested. No measured case had a halogen, a precursor or a large ligand, or was on Mo or a compound.", "That check is of clean faces. Among spectators only two values were checked, water's binding among O on Ru and CO's barrier to burning among O on Rh (with 0.44 of a layer, against the measured 0.5), and the mean absolute error was 0.18 eV (20% of the mean size) in rev-vdW-DF2, 0.33 (37%) in r²SCAN+rVV10, 0.18 (21%) in optB88-vdW and 0.27 (30%) in RPBE. These are too few for a pass.", "A lower arrangement may exist. A fragment that is no step's reactant has seldom had such a start.", "Of 161 random states and tops on covered faces, a search twice as long from another seed found one lower by over 0.1 eV for 29 (18%), by 1.12 eV at most, and only a higher one for 25. It found one for 1 of the 2 that had none.", "In 14 random cases with no spin in the narrower cells, VASP's r²SCAN+rVV10 gave the saddles' heights over their two ends within 0.008 eV of this program's on average (1.0% of their mean size), and 0.04 eV at worst."], "search": "The learned potential PET-MAD relaxed 56 starts, and then 48 changes to the lowest. The starts brought the free molecule down onto the layer or into a hole in it, so a lower form may lie behind a barrier. Some were set aside, as it bonded to a spectator (9 starts); a spectator rose out of contact with the slab (3 starts); it broke up (2 starts). Another learned potential relaxed the lowest again. DFT relaxed 6 of the proposed structures.", "reaction": "SiH4(g) → SiH4*", "its_energy_eV": {"covered": {"rev-vdW-DF2": -0.83, "r²SCAN+rVV10": -1.26, "optB88-vdW": -0.82, "RPBE": 0.22, "range": "1.48 eV, 189% of their mean size (0.44 eV without RPBE)", "signs": "differ, but only by RPBE's"}}, "in_rev-vdW-DF2": {"bonded": "Si to 1 Ir; H to 1 Ir", "bonds_to_the_slab_Å": {"Si1–Ir(s)": [2.73], "H4–Ir(s)": [1.65]}, "own_bonds_Å": {"Si1–H2": 1.48, "Si1–H3": 1.48, "Si1–H4": 1.72, "Si1–H5": 1.48}, "bader_charge_e": 0.49, "bader_charges_e": {"Si1": 2.54, "H2": -0.57, "H3": -0.6, "H4": -0.29, "H5": -0.58}, "work_function_eV": {"the_layer_alone": 8.44, "with_it": 7.36}, "wavenumbers_cm-1": "72 121 142 233 347 506 587 813 890 914 1099 1876 2197 2235 2244", "to_the_nearest_spectators_Å": ["H4–F(l) 2.16", "H4–F(l) 2.18", "Si1–F(l) 2.80"], "structure_Å": "Si1 0.00 0.00 2.76; H2 -0.15 -1.34 3.38; H3 -1.04 0.96 3.18; H4 -0.73 -0.69 1.37; H5 1.37 0.56 2.73; Ir(s) -0.14 0.07 0.03; F(l) -2.85 -1.00 1.05; F(l) -0.72 -2.85 1.03; F(l) 1.79 -1.94 1.82"}, "notes": ["On the clean face it relaxed to SiH2* + 2 H*."], "doubts": ["Some of these results are doubtful; see the notes after them."], "notes_on_the_results": {"doubts": ["On PET-MAD 14 of 56 starts of SiH4* broke up, so it may split where it reaches the slab, as most of those starts put it in a ready hole in the layer. Its state is only the lowest that stayed whole."]}, "run_times": ["a search for a fragment's layers with the learned potential PET-MAD (98 atoms): 3,313 s on 16 vCPUs (AMD EPYC).", "anneals by molecular dynamics, and relaxations with a learned potential, and not DFT (88 atoms): 56 s on one shared H100.", "relaxations with a learned potential, and not DFT, 2 runs (88 to 93 atoms): 1 s each on one shared H100.", "rev-vdW-DF2 relaxation of a slab in our DFT code, 11 runs (88 to 93 atoms): 73 to 656 s each on 16 vCPUs (AMD EPYC, Intel Xeon).", "rev-vdW-DF2 single point on a slab in our DFT code, with a search for lower electronic states, 7 runs (88 to 93 atoms): 39 to 503 s each on 16 vCPUs (AMD EPYC, Intel Xeon).", "a search for a fragment's poses with the learned potential PET-MAD (77 atoms): 247 s on 16 vCPUs (Intel Xeon).", "a search for a fragment's poses among spectators with the learned potential PET-MAD (93 atoms): 601 s on 16 vCPUs (AMD EPYC).", "r²SCAN+rVV10 single point on a slab in our DFT code, with a search for lower electronic states, 4 runs (88 to 93 atoms): 195 to 541 s each on 16 vCPUs (AMD EPYC, Intel Xeon).", "optB88-vdW single point on a slab in our DFT code, with a search for lower electronic states, 4 runs (88 to 93 atoms): 63 to 191 s each on 16 vCPUs (AMD EPYC, Intel Xeon).", "RPBE single point on a slab in our DFT code, with a search for lower electronic states, 4 runs (88 to 93 atoms): 41 to 121 s each on 16 vCPUs (AMD EPYC, Intel Xeon).", "rev-vdW-DF2 force constants of an adsorbate by finite differences in our DFT code (93 atoms): 460 s on 16 vCPUs (AMD EPYC).", "rev-vdW-DF2 relaxation with a molecule's height held in our DFT code, with the learned potential PET-MAD choosing the steps, 2 runs (93 atoms): 116 to 340 s each on 16 vCPUs (AMD EPYC, Intel Xeon)."]}